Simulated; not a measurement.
{"formula": "TmFe2O4", "space_group": "R-3m", "property": "surface energy and work function", "of": {"face": "(0 1 -1 5)", "termination": "Fe, with O at 0.76 Å, O at 1.03 Å and Tm at 2.40 Å beneath it as cut"}, "method": {"name": "r²SCAN on a slab", "program": "our DFT code", "known_error": "In our r²SCAN tests on four faces of Fe and Ni, work functions were 0.25 to 1.0 eV too low, and Fe's mean surface energy matched measurement; other magnets' are untested."}, "notes": ["The slab was started in the crystal's magnetic order, and no other was tried at the face.", "The surface stress is rough: in our test on one face of a metal, it went from 0.8 to 1.9 N/m with the mesh and the thickness.", "The moments are sizes, for each element's outermost atoms, however deep those lie. Each is within a sphere whose radius is about 0.4 of its atom's shortest bond, so a change in that bond at the face changes the value by that alone.", "The cut isn't flat, but goes round some atoms.", "The cut breaks 18.1 Fe–O (1.99 to 2.13 Å) and 6.0 Tm–O (2.23 Å) bonds per nm², for the two new faces together.", "The slab's atoms weren't shaken in DFT, so any distortion that orders the orbitals at the face may have been missed. In our tests with a U on six faces whose ions have a choice of orbitals, shaking lowered two surface energies, by 12 and 23%.", "The slab is bare and stoichiometric. A learned potential (PET-OMat) chose its cut and starting positions, from which r²SCAN relaxed it, with its middle held. A reconstruction may have been missed, and no other thickness was tried.", "The remaining notes are on the crystal's structure and ground state.", "Tm is calculated as trivalent, with its 4f electrons held in the core, so their moment and levels are left out. Its PAW file is pslibrary's, regenerated with an added f projector that was set by agreement with VASP.", "Without a U, r²SCAN can turn an insulating oxide or halide with moments into a metal.", "r²SCAN can give a metal moments that are too large, or that the real one lacks, and can choose the wrong order.", "r²SCAN puts the magnetic metals Cr, Fe and Co too low in energy beside many of their compounds, so this crystal's energy above the hull may be too high."], "caution": "Some of these results are doubtful; see the notes after them.", "values": {"surface_energy_J_per_m2": 1.08, "work_function_eV": 3.79, "tensile_surface_stress_averaged_over_directions_N_per_m": 1.0, "outer_atoms_move_out_from_slab_middle_A": {"Fe": -0.64}, "moment_within_spheres_of_topmost_atoms_μB": {"Fe": 3.19}, "their_moment_within_spheres_in_the_crystal_μB": {"Fe": 3.55}}, "structure": {"cell": {"a": 3.434, "c": 24.776}, "sites": [["Tm", "3a", 0, 0, 0], ["Fe", "6c", 0, 0, 0.2127], ["O", "6c", 0, 0, 0.1269], ["O", "6c", 0, 0, 0.2918]], "relaxed_in": "r²SCAN", "starting_structure": "a calculated one from the Materials Project", "slab": {"atoms": 70, "thickness_A": 12.7, "surface_cell": {"a": 6.89, "b": 9.8, "gamma": 100.7}}}, "ground_state": {"method": "r²SCAN", "program": "our DFT code", "energy_above_hull_meV_per_atom": 46, "magnetic_order_without_4f_moments": "antiferromagnetic", "kind_of_order_is_decided_in_this_method": false}, "notes_on_the_results": {"notes": ["Relaxed in a learned potential, the crystal itself gains a little by distorting, which may have lowered this surface energy by up to 0.08 J/m².", "In r²SCAN+U (U = 2.5 eV on Fe) the crystal is a metal. Here it's relaxed and cut without the U, which our slabs keep only for closed shells, or for magnets with a clear gap. The slab's d or f electrons may still have settled in other orbitals than the crystal's, which isn't checked directly.", "The remaining notes are on the crystal's structure and ground state.", "The magnetic order is undecided, since the states that were compared may fill their orbitals differently.", "In its magnetic order, a distortion strains the crystal by up to 0.8% and shifts atoms by up to 0.08 Å, which is averaged out in the structure that is given."]}, "run_times": {"this_property": ["The learned potential PET-OMat, first guess at the structure, which DFT may not use (14 atoms): 7 s on 4 vCPUs (AMD EPYC).", "The learned potential PET-OMat, screening and relaxations of candidate slabs, 5 runs: from 51 s (at most 96 atoms, 1 face) to 2.6 min (at most 96 atoms, 11 faces) on 16 vCPUs (AMD EPYC), summing to 7.5 min.", "Our DFT code, r²SCAN relaxation in a fixed cell, 3 runs (spin-polarised, cell with vacuum, 9 steps): from 2.5 min (28 atoms, 44 k-points) to 11 min (70 atoms, 24 k-points) on 16 vCPUs (Intel Xeon), summing to 23 min.", "Our DFT code, r²SCAN single point, 6 runs (spin-polarised): from 89 s (14 atoms, 1,248 k-points) to 5.9 min (70 atoms, 40 k-points, cell with vacuum) on 16 vCPUs (Intel Xeon), summing to 18 min.", "Together these used 13 vCPU-hours.", "These runs were for 3 cuts of its faces together."]}}